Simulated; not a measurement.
{"layers_of": "NO", "formula": "NO", "series": "Only the coverage changes.", "face": "Mo(321)", "about": "Part of a network of reactions for the thermal atomic layer deposition of Mo on itself. The slab was cut from the crystal at rev-vdW-DF2's lattice (a = 3.149 Å), and is 8.2 Å thick, with its lowest 45% of atoms held. It has narrow (110) terraces, between close-packed steps. In rev-vdW-DF2's tests of this slab with Cl, CO and an adatom, a finer k-mesh than the energies' moved an energy of adsorption by up to 0.02 eV (0.9%), a wider cell (where the site was the same) by 0.010 eV (0.5%), and more held layers by 0.007 eV (0.4%), where the percentages are of those energies' mean size.", "method": "Plane-wave PAW DFT in our DFT code. rev-vdW-DF2 made the structures and vibrations, from starts that learned potentials proposed, and r²SCAN+rVV10, optB88-vdW and RPBE are single points on those structures. optB88-vdW is close kin to rev-vdW-DF2, so their agreement shows little. RPBE has no dispersion, so it binds large fragments too weakly, to the slab and to each other. A star marks what is adsorbed. Energies are electronic, with no zero-point energy unless they say so. PET-MAD ran with D3 dispersion. The slab is Mo66, with its lowest 30 atoms held, in a cell of 1.11 nm² by 25 Å, with a dipole correction. Its k-mesh is 2×2 shifted for structures and 3×3 for energies, which are extrapolated from a Gaussian smearing of 0.2 eV. Each energy had a search for lower electronic states. rev-vdW-DF2's also tested for a magnet, and the other methods have spin only where it found one. Each layer is the lowest that was found with every copy whole and touching the slab, and with no atom of the slab over about 1.8 Å from its site. It has to repeat with the cell, so an order that doesn't fit is missed. Copies may not come within bonding distance, of about 1.25 single bonds, except by metal, Si or B atoms, or as bare P. Nothing here tests a layer against breaking up, or against a compound of the film.", "known_errors": ["Against 9 binding energies of H, O and small molecules on Ru, Rh and Ir, derived from measurements, the mean absolute error was 0.33 eV (29% of the mean size) in rev-vdW-DF2, 0.49 (43%) in r²SCAN+rVV10, 0.33 (29%) in optB88-vdW and 0.29 (25%) in RPBE. In rev-vdW-DF2, all of them were too strong. RPBE's error is mostly that of NH₃ and two alkanes, which it binds too weakly or not at all. In rev-vdW-DF2, 7 differences between them of over 0.2 eV (0.61 on average) were 25% off, and 100% had the right sign. So rev-vdW-DF2 missed our pass mark (0.2 eV and 25%, with differences under 50% off and 85% right in sign). Trends between faces are barely tested. No measured case had a halogen, a precursor or a large ligand, or was on Mo or a compound.", "Against the 7 densest layers seen in vacuum on Ru and Rh, the mean absolute error was 0.10 of a layer (17% of the mean size) in rev-vdW-DF2, 0.14 (23%) in r²SCAN+rVV10, 0.10 (17%) in optB88-vdW and 0.08 (14%) in RPBE. Ours end where one more molecule binds by under 30 kT, partly at assumed temperatures, and Cl's and Br's were 56% and 31% too dense in rev-vdW-DF2, though slow sticking may limit the measured ones. Against 2 measured falls of binding with coverage on Ru, the mean absolute error was 0.18 eV (41% of the mean size) in rev-vdW-DF2, 0.15 (34%) in r²SCAN+rVV10, 0.18 (40%) in optB88-vdW and 0.07 (16%) in RPBE. So rev-vdW-DF2 met our pass mark (20% in the layers, and 0.2 eV and 50% in the falls). No measured case was of a large ligand, or on Mo or a compound.", "For 42 random fragments and faces, a search twice as long from another seed differed by 0.010 eV a copy on average over 216 counts (4% of their mean change with coverage), and 0.24 at worst, where no atom of the slab had moved by over 0.8 Å. Where one had, it was 0.037 eV a copy on average over 69 counts (11% of their mean change with coverage), and 0.23 at worst.", "In 54 random cases with no spin in the narrower cells, VASP's r²SCAN+rVV10 gave the changes in a copy's mean energy with coverage within 0.011 eV of this program's on average (2.4% of their mean size), and 0.05 eV at worst."], "search": "At each count the learned potential PET-MAD began 64 to 112 relaxations, of ordered and random arrangements and of changes to the lowest. Another learned potential also ranked the lowest, with short anneals. DFT relaxed up to 5 of each count, and a lower one may exist.", "reaction": "NO(g) → NO*", "how_to_read": "A further copy's energy is the mean for those added since the row before. Structures have z from the clean slab's highest atom. Only the last listed copy vibrates, with everything else still, and it needn't be a typical one.", "clean_face_in_rev-vdW-DF2": {"sides_Å": [[9.96, 0.0], [-1.99, 11.18]], "repeats_of_its_smallest_cell": 6, "work_function_eV": 4.45, "highest_atoms_Å": "Mo 5.02 -0.02 -2.32; Mo 5.02 9.29 -2.31; Mo 3.02 1.84 -2.32; Mo 7.01 7.43 -2.32; Mo -0.96 5.56 -2.31; Mo 1.03 3.70 -2.32; Mo 6.00 2.38 -1.45; Mo 7.99 0.52 -1.45; Mo 4.01 4.24 -1.45; Mo 7.99 9.83 -1.45; Mo 0.03 7.97 -1.45; Mo 2.02 6.10 -1.45; Mo 0.97 10.40 -0.74; Mo 2.96 8.54 -0.74; Mo 0.97 1.08 -0.74; Mo 4.95 6.67 -0.74; Mo 6.94 4.81 -0.74; Mo 8.93 2.95 -0.74; Mo 3.97 10.88 0.00; Mo 5.96 9.02 0.00; Mo 3.96 1.57 0.00; Mo 7.95 7.16 0.00; Mo -0.02 5.30 0.00; Mo 1.97 3.43 0.00"}, "layers": [{"copies": 1, "per_nm²": 0.9, "each_further_copy_eV": {"rev-vdW-DF2": -3.62, "r²SCAN+rVV10": -3.75, "optB88-vdW": -3.59, "RPBE": -2.79, "range": "0.96 eV, 28% of their mean size (0.16 eV without RPBE)", "signs": "agree"}, "in_rev-vdW-DF2": {"copies_by_their_bonds": {"N to 3 Mo; O to 2 Mo": 1}, "bonds_to_the_slab_Å": {"N–Mo": "2.00 to 2.29", "O–Mo": "2.05 to 2.26"}, "mean_bader_charge_e": -1.45, "work_function_eV": 4.65, "largest_move_of_a_slab_atom_Å": 0.12, "the_last_copy's_wavenumbers_cm-1": "184 201 291 394 507 555", "structure_Å": "N 4.35 9.12 1.01; O 3.79 7.71 0.98"}}, {"copies": 4, "per_nm²": 3.6, "each_further_copy_eV": {"rev-vdW-DF2": -3.75, "r²SCAN+rVV10": -3.9, "optB88-vdW": -3.72, "RPBE": -2.98, "range": "0.92 eV, 26% of their mean size (0.18 eV without RPBE)", "signs": "agree"}, "mean_of_all_copies_eV": {"rev-vdW-DF2": -3.72, "r²SCAN+rVV10": -3.86, "optB88-vdW": -3.68, "RPBE": -2.93}, "in_rev-vdW-DF2": {"copies_by_their_bonds": {"N to 3 Mo; O to 1 Mo": 2, "N to 3 Mo; O to 2 Mo": 2}, "bonds_to_the_slab_Å": {"N–Mo": "2.00 to 2.29", "O–Mo": "2.00 to 2.41"}, "to_the_nearest_other_copy_Å": "3.05 to 4.32", "mean_bader_charge_e": -1.32, "work_function_eV": 5.33, "largest_move_of_a_slab_atom_Å": 0.68, "the_last_copy_is_bonded": "N to 3 Mo; O to 2 Mo", "the_last_copy's_wavenumbers_cm-1": "195 281 300 379 494 603", "structure_Å": "N 7.12 2.79 0.20; O 6.90 1.90 1.25; N 3.85 9.54 0.92; O 4.96 9.67 1.78; N 7.97 5.59 1.09; O 9.04 5.24 1.90; N 2.17 0.64 0.76; O 2.58 1.89 1.48"}}, {"copies": 6, "per_nm²": 5.4, "each_further_copy_eV": {"rev-vdW-DF2": -3.71, "r²SCAN+rVV10": -3.85, "optB88-vdW": -3.65, "RPBE": -2.8, "range": "1.05 eV, 30% of their mean size (0.20 eV without RPBE)", "signs": "agree"}, "mean_of_all_copies_eV": {"rev-vdW-DF2": -3.71, "r²SCAN+rVV10": -3.86, "optB88-vdW": -3.67, "RPBE": -2.89}, "in_rev-vdW-DF2": {"copies_by_their_bonds": {"N to 4 Mo; O to 1 Mo": 3, "N to 3 Mo; O to 2 Mo": 3}, "bonds_to_the_slab_Å": {"N–Mo": "1.99 to 2.43", "O–Mo": "2.00 to 2.28"}, "to_the_nearest_other_copy_Å": "3.45", "mean_bader_charge_e": -1.31, "work_function_eV": 5.52, "largest_move_of_a_slab_atom_Å": 0.47, "the_last_copy_is_bonded": "N to 3 Mo; O to 2 Mo", "the_last_copy's_wavenumbers_cm-1": "140 212 295 441 485 842", "structure_Å": "N -2.67 10.93 0.13; O -1.89 11.59 1.10; N 5.30 3.48 0.13; O 6.08 4.13 1.10; N 1.61 11.31 1.00; O 2.79 11.63 1.71; N 5.59 7.58 1.00; O 6.77 7.91 1.71; N 1.32 7.20 0.13; O 2.10 7.86 1.10; N -0.38 3.86 1.00; O 0.80 4.18 1.71"}}, {"copies": 7, "per_nm²": 6.3, "each_further_copy_eV": {"rev-vdW-DF2": -2.66, "r²SCAN+rVV10": -2.74, "optB88-vdW": -2.55, "RPBE": -1.71, "range": "1.03 eV, 43% of their mean size (0.19 eV without RPBE)", "signs": "agree"}, "mean_of_all_copies_eV": {"rev-vdW-DF2": -3.56, "r²SCAN+rVV10": -3.7, "optB88-vdW": -3.51, "RPBE": -2.72}, "in_rev-vdW-DF2": {"copies_by_their_bonds": {"N to 3 Mo; O to 2 Mo": 3, "N to 4 Mo; O to 1 Mo": 3, "N to 3 Mo; O to 1 Mo": 1}, "bonds_to_the_slab_Å": {"N–Mo": "1.97 to 2.45", "O–Mo": "1.99 to 2.26"}, "to_the_nearest_other_copy_Å": "2.81 to 3.35", "mean_bader_charge_e": -1.27, "work_function_eV": 5.68, "largest_move_of_a_slab_atom_Å": 0.39, "the_last_copy_is_bonded": "N to 4 Mo; O to 1 Mo", "the_last_copy's_wavenumbers_cm-1": "192 351 377 399 472 931", "structure_Å": "N 3.69 3.74 0.62; O 4.30 3.10 1.69; N 4.18 -0.85 0.81; O 4.49 0.21 1.71; N 5.63 7.53 1.04; O 6.82 7.91 1.70; N -0.17 3.74 1.01; O 0.76 4.40 1.79; N 1.41 7.06 0.17; O 2.28 7.51 1.13; N 9.33 -0.32 0.08; O 10.07 0.34 1.06; N 7.36 1.69 0.07; O 7.12 1.15 1.30"}}, {"copies": 10, "per_nm²": 9.0, "each_further_copy_eV": {"rev-vdW-DF2": -3.45, "r²SCAN+rVV10": -3.49, "optB88-vdW": -3.38, "RPBE": -2.44, "range": "1.05 eV, 33% of their mean size (0.11 eV without RPBE)", "signs": "agree"}, "mean_of_all_copies_eV": {"rev-vdW-DF2": -3.53, "r²SCAN+rVV10": -3.63, "optB88-vdW": -3.47, "RPBE": -2.64}, "in_rev-vdW-DF2": {"copies_by_their_bonds": {"N to 4 Mo; O to 1 Mo": 5, "N to 3 Mo; O to 1 Mo": 4, "N to 3 Mo; O to 2 Mo": 1}, "bonds_to_the_slab_Å": {"N–Mo": "1.99 to 2.31", "O–Mo": "1.99 to 2.34"}, "to_the_nearest_other_copy_Å": "2.74 to 2.81", "mean_bader_charge_e": -1.19, "work_function_eV": 6.32, "largest_move_of_a_slab_atom_Å": 0.59, "the_last_copy_is_bonded": "N to 3 Mo; O to 2 Mo", "the_last_copy's_wavenumbers_cm-1": "200 292 370 428 517 839", "structure_Å": "N 7.30 11.02 0.05; O 6.93 10.69 1.34; N 5.42 3.42 0.06; O 5.09 2.93 1.31; N 8.36 4.23 0.88; O 8.91 4.78 1.99; N 0.40 2.36 0.84; O 1.03 2.84 1.94; N 4.27 8.06 0.91; O 4.81 8.66 2.00; N 6.31 6.13 0.88; O 6.89 6.71 1.95; N -0.67 9.13 0.00; O -1.02 8.75 1.27; N 3.39 5.37 0.07; O 3.06 4.94 1.33; N 1.38 7.27 0.08; O 0.97 6.87 1.33; N 2.21 11.15 1.06; O 1.75 9.82 1.21"}}, {"copies": 12, "per_nm²": 10.8, "each_further_copy_eV": {"rev-vdW-DF2": -3.4, "r²SCAN+rVV10": -3.46, "optB88-vdW": -3.3, "RPBE": -2.37, "range": "1.09 eV, 35% of their mean size (0.16 eV without RPBE)", "signs": "agree"}, "mean_of_all_copies_eV": {"rev-vdW-DF2": -3.51, "r²SCAN+rVV10": -3.61, "optB88-vdW": -3.45, "RPBE": -2.59}, "in_rev-vdW-DF2": {"copies_by_their_bonds": {"N to 4 Mo; O to 1 Mo": 6, "N to 3 Mo; O to 1 Mo": 6}, "bonds_to_the_slab_Å": {"N–Mo": "2.04 to 2.31", "O–Mo": "2.00 to 2.03"}, "to_the_nearest_other_copy_Å": "2.73", "mean_bader_charge_e": -1.13, "work_function_eV": 6.62, "largest_move_of_a_slab_atom_Å": 0.52, "the_last_copy_is_bonded": "N to 3 Mo; O to 1 Mo", "the_last_copy's_wavenumbers_cm-1": "268 301 445 518 581 1053", "structure_Å": "N 7.37 1.67 0.05; O 6.99 1.27 1.30; N 7.37 10.98 0.05; O 6.99 10.59 1.30; N 1.40 7.25 0.05; O 1.01 6.86 1.30; N -0.60 9.12 0.05; O -0.98 8.72 1.30; N 3.39 5.39 0.05; O 3.00 5.00 1.30; N 5.38 3.53 0.05; O 4.99 3.14 1.30; N 2.31 0.58 0.90; O 2.88 1.15 1.98; N 2.31 9.90 0.90; O 2.88 10.46 1.98; N 6.29 6.17 0.90; O 6.86 6.73 1.98; N 4.30 8.04 0.90; O 4.87 8.60 1.98; N 8.28 4.31 0.90; O 8.85 4.87 1.98; N 0.32 2.45 0.90; O 0.89 3.01 1.98"}}, {"copies": 13, "per_nm²": 11.7, "mean_of_all_copies_eV": {"rev-vdW-DF2": -3.31, "r²SCAN+rVV10": -3.41, "optB88-vdW": -3.26, "RPBE": -2.42}, "in_rev-vdW-DF2": {"copies_by_their_bonds": {"N to 4 Mo; O to 1 Mo": 5, "N to 3 Mo; O to 1 Mo": 4, "N to 3 Mo; O to 2 Mo": 2, "N to 4 Mo; O to 2 Mo": 1, "N to 1 Mo": 1}, "bonds_to_the_slab_Å": {"N–Mo": "1.80 to 2.50", "O–Mo": "1.89 to 2.40"}, "to_the_nearest_other_copy_Å": "2.56 to 2.76", "mean_bader_charge_e": -1.12, "work_function_eV": 6.28, "largest_move_of_a_slab_atom_Å": 1.66, "the_last_copy_is_bonded": "N to 1 Mo", "the_last_copy's_wavenumbers_cm-1": "63 76 465 469 510 1759", "structure_Å": "N 6.27 6.16 0.90; O 6.81 6.76 1.98; N 3.37 5.41 0.04; O 3.01 5.04 1.31; N 7.31 11.03 0.08; O 6.76 10.63 1.36; N 1.41 7.26 0.01; O 1.02 6.88 1.27; N 7.44 1.83 0.00; O 7.15 1.81 1.38; N -0.61 9.15 0.03; O -1.02 8.77 1.28; N 5.38 3.52 0.04; O 4.96 3.12 1.28; N 8.30 4.34 0.87; O 8.86 4.89 1.97; N 2.30 0.57 0.94; O 2.89 1.08 2.03; N 0.34 2.48 0.90; O 0.93 3.04 1.98; N 4.25 8.09 0.82; O 4.81 8.81 1.87; N 2.85 10.55 0.62; O 1.98 9.61 1.19; N 4.33 11.04 3.26; O 4.13 10.87 4.40"}}, {"copies": 14, "per_nm²": 12.6, "mean_of_all_copies_eV": {"rev-vdW-DF2": -3.13, "r²SCAN+rVV10": -3.2, "optB88-vdW": -3.07, "RPBE": -2.25}, "in_rev-vdW-DF2": {"copies_by_their_bonds": {"N to 4 Mo; O to 1 Mo": 6, "N to 3 Mo; O to 1 Mo": 4, "N to 1 Mo": 2, "N to 3 Mo": 2}, "bonds_to_the_slab_Å": {"N–Mo": "1.85 to 2.52", "O–Mo": "1.97 to 2.09"}, "to_the_nearest_other_copy_Å": "2.48 to 2.73", "mean_bader_charge_e": -0.94, "work_function_eV": 6.53, "largest_move_of_a_slab_atom_Å": 0.52, "the_last_copy_is_bonded": "N to 4 Mo; O to 1 Mo", "the_last_copy's_wavenumbers_cm-1": "275 379 420 472 560 1065", "structure_Å": "N 6.42 6.30 1.00; O 6.99 6.86 2.07; N 1.54 4.09 2.11; O 1.44 4.19 3.27; N 0.12 2.21 1.04; O -0.21 1.93 2.17; N 2.30 9.88 0.88; O 2.82 10.46 1.98; N 2.11 0.35 1.03; O 1.81 0.07 2.17; N 8.36 4.33 0.93; O 8.90 4.85 2.04; N 3.55 2.11 2.09; O 3.36 2.05 3.24; N -0.55 9.14 0.02; O -0.92 8.75 1.29; N 7.36 1.69 0.05; O 6.95 1.30 1.30; N 7.38 10.98 0.03; O 6.99 10.59 1.28; N 3.15 5.05 0.10; O 3.83 5.70 1.03; N 4.35 8.12 0.93; O 4.90 8.68 2.01; N 1.45 7.26 0.05; O 1.05 6.85 1.29; N 5.14 3.24 0.06; O 5.82 3.84 1.03"}}, {"copies": 16, "per_nm²": 14.4, "mean_of_all_copies_eV": {"rev-vdW-DF2": -2.88, "r²SCAN+rVV10": -2.91, "optB88-vdW": -2.83, "RPBE": -2.0}, "in_rev-vdW-DF2": {"copies_by_their_bonds": {"N to 4 Mo; O to 1 Mo": 6, "N to 3 Mo": 4, "N to 2 Mo": 3, "N to 3 Mo; O to 1 Mo": 2, "N to 1 Mo": 1}, "bonds_to_the_slab_Å": {"N–Mo": "1.84 to 2.58", "O–Mo": "1.99 to 2.06"}, "to_the_nearest_other_copy_Å": "2.37 to 2.70", "mean_bader_charge_e": -0.82, "work_function_eV": 6.49, "largest_move_of_a_slab_atom_Å": 0.85, "the_last_copy_is_bonded": "N to 3 Mo", "the_last_copy's_wavenumbers_cm-1": "199 273 351 416 475 1387", "structure_Å": "N 4.23 8.11 0.81; O 4.69 8.80 1.88; N 2.14 0.34 1.06; O 1.79 -0.02 2.17; N 4.58 0.74 1.99; O 4.53 0.50 3.14; N 1.49 7.33 -0.05; O 1.06 7.01 1.18; N -0.62 9.09 0.04; O -1.05 8.73 1.28; N 7.43 1.68 0.01; O 7.01 1.24 1.23; N 7.37 10.97 0.02; O 6.96 10.55 1.26; N 5.45 3.59 0.04; O 5.01 3.24 1.24; N 3.47 5.47 0.00; O 3.04 5.14 1.22; N 2.58 2.56 2.03; O 2.42 2.32 3.18; N -1.01 5.95 2.39; O -1.29 5.83 3.50; N 6.19 6.20 0.85; O 6.64 6.81 1.95; N 0.06 2.15 1.07; O -0.27 1.80 2.19; N 0.67 4.28 2.17; O 0.43 3.98 3.29; N 7.95 4.02 1.07; O 7.56 3.70 2.18; N 2.15 9.76 0.99; O 1.88 9.36 2.11"}}, {"copies": 18, "per_nm²": 16.2, "mean_of_all_copies_eV": {"rev-vdW-DF2": -2.69, "r²SCAN+rVV10": -2.71, "optB88-vdW": -2.65, "RPBE": -1.82}, "in_rev-vdW-DF2": {"copies_by_their_bonds": {"N to 2 Mo": 6, "N to 3 Mo": 6, "N to 4 Mo; O to 1 Mo": 6}, "bonds_to_the_slab_Å": {"N–Mo": "2.00 to 2.50", "O–Mo": "2.04"}, "to_the_nearest_other_copy_Å": "2.46 to 2.65", "mean_bader_charge_e": -0.71, "work_function_eV": 6.61, "largest_move_of_a_slab_atom_Å": 0.65, "the_last_copy_is_bonded": "N to 2 Mo", "the_last_copy's_wavenumbers_cm-1": "100 240 385 492 538 1621", "structure_Å": "N 2.57 2.58 2.01; O 2.36 2.37 3.15; N 4.57 10.03 2.01; O 4.35 9.82 3.15; N 2.19 9.67 1.04; O 1.80 9.33 2.14; N 2.19 0.35 1.04; O 1.80 0.01 2.14; N 5.44 3.57 0.01; O 5.02 3.21 1.22; N 7.43 1.71 0.01; O 7.01 1.35 1.22; N 8.16 4.08 1.04; O 7.77 3.74 2.14; N 4.18 7.81 1.04; O 3.79 7.47 2.14; N 0.20 2.22 1.04; O -0.19 1.88 2.14; N 3.45 5.44 0.01; O 3.03 5.07 1.22; N -0.54 9.16 0.01; O -0.95 8.80 1.22; N 7.43 11.03 0.01; O 7.01 10.66 1.22; N 6.17 5.94 1.04; O 5.78 5.60 2.14; N 6.56 8.17 2.01; O 6.35 7.95 3.15; N 0.58 4.45 2.01; O 0.37 4.23 3.15; N 1.45 7.30 0.01; O 1.04 6.94 1.22; N 8.55 6.31 2.01; O 8.34 6.09 3.15; N 4.57 0.72 2.01; O 4.35 0.50 3.15"}}], "denser_layers": "With 19 copies PET-MAD's relaxations left no such layer: two copies came within bonding distance (23 starts); one of the slab's atoms left its site (4 starts); a copy broke up (3 starts); a copy rose out of contact with the slab (2 starts). DFT didn't try that count. So the last row is where the search ended, and a real layer may saturate before or after it.", "unevenness": "In rev-vdW-DF2 these counts lie above patches of a thinner and a denser layer: 7 (0.64 eV a cell), 14 (0.40 eV a cell), 16 (0.37 eV a cell). Either the copies gather into islands, or the denser layer rebuilds the face, or the cell or the search missed a lower arrangement.", "lower_structures": ["In rev-vdW-DF2, with 1 in the cell, a start in which a copy broke up ended 2.80 eV a cell lower, so that layer is at best metastable.", "In rev-vdW-DF2, with 4 in the cell, a start in which a copy broke up ended 3.14 eV a cell lower, so that layer is at best metastable."], "whether_the_methods_agree_on_further_copies": {"margin_eV": 0.05, "on_each_member's_sign": {"agree": 6, "disagree": 0}, "on_each_pair's_order": {"agree": 12, "disagree": 0, "too_close_to_tell": 3}}, "doubts": ["Some of these results are doubtful; see the notes after them."], "notes_on_the_results": {"doubts": ["With 13, 16 in the cell, atoms of the slab move by up to 1.7 Å, which the listed structures don't show. So those energies include a lifting of atoms or a rebuilding of the face, which wasn't searched for itself. They can lie several eV a cell above the lowest, so no further copy's energy is listed between such a row and the next."]}, "run_times": ["a search for a fragment's layers with the learned potential PET-MAD (114 atoms): 5,686 s on 16 vCPUs (AMD EPYC).", "anneals by molecular dynamics, and relaxations with a learned potential, and not DFT, 10 runs (68 to 102 atoms): 83 to 147 s each on one shared H100.", "relaxations with a learned potential, and not DFT, 10 runs (68 to 102 atoms): 1 to 3 s each on one shared H100.", "rev-vdW-DF2 relaxation of a slab in our DFT code, 42 runs (66 to 102 atoms): 29 to 360 s each on 16 vCPUs (AMD EPYC, Intel Xeon).", "rev-vdW-DF2 single point on a slab in our DFT code, with a search for lower electronic states, 12 runs (66 to 102 atoms): 16 to 654 s each on 16 vCPUs (AMD EPYC).", "r²SCAN+rVV10 single point on a slab in our DFT code, with a search for lower electronic states, 11 runs (66 to 102 atoms): 117 to 991 s each on 16 vCPUs (AMD EPYC, Intel Xeon).", "optB88-vdW single point on a slab in our DFT code, with a search for lower electronic states, 11 runs (66 to 102 atoms): 36 to 118 s each on 16 vCPUs (AMD EPYC).", "RPBE single point on a slab in our DFT code, with a search for lower electronic states, 11 runs (66 to 102 atoms): 34 to 77 s each on 16 vCPUs (AMD EPYC).", "rev-vdW-DF2 force constants of an adsorbate by finite differences in our DFT code, 10 runs (68 to 102 atoms): 192 to 389 s each on 16 vCPUs (AMD EPYC, Intel Xeon)."]}